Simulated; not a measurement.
{"formula": "ZrFe2P2", "space_group": "I4/mmm", "property": "magnetic ground state among collinear orders", "method": {"name": "r²SCAN", "program": "dft", "known_error": "On metals of V to Ni other than oxides and halides in our tests, it told rightly whether a magnet has a net moment or is an antiferromagnet in 82 of 96, made strong magnets' net moments 14% too large on average, and gave moments to 13 of 22 that have no magnetic order. Its competing phases and elements may have used one too. Put on one zero, their energies agreed within 0.13 meV per atom in nine of ten, but about one magnetic run in fifty ended in another state."}, "notes": ["The moments are spins alone, and a site's is that within a sphere whose radius is about 0.4 of its atom's shortest bond.", "r²SCAN puts the magnetic metals Cr, Fe and Co too low in energy beside many of their compounds, so one that has been made can seem unstable, most of all where that element is among its competing phases.", "Plain r²SCAN's moments in the antiferromagnetic metals that we tested were about right where the measured ones are large, but 1 to 2 μB too high where those are about 2 μB or less. Plain r²SCAN also gives moments, small or large, to many metals that have no magnetic order.", "In square sheets of Fe in tetrahedra, r²SCAN gives moments that are too large, and often a gap. Real crystals with such sheets are mostly metals, with smaller moments or, as in FeSe and LiFeAs, no magnetic order."], "caution": "Some of these results are doubtful; see the notes after them.", "values": {"magnetic_order": "antiferromagnetic", "kind_of_order_is_decided_in_this_method": false, "net_moment_μB_per_formula_unit": 0.0, "site_moments_μB": {"Fe": [0.24, -0.24]}, "list_of_orders": [{"order": "the ground state's order (spins opposed in all of the Fe–Fe pairs at 2.62 Å)", "energy_meV_per_magnetic_atom": -1.7}, {"order": "no moments", "energy_meV_per_magnetic_atom": 0}]}, "structure": {"cell": {"a": 3.705, "c": 9.18}, "sites": [["Zr", "2a", 0, 0, 0], ["Fe", "4d", 0, 0.5, 0.25], ["P", "4e", 0, 0, 0.3737]], "relaxed_in": "r²SCAN", "starting_structure": "a calculated one, made by putting other elements into a structure from the Materials Project or the Crystallography Open Database and relaxing it with the learned potential PET-OMat"}, "ground_state": {"method": "r²SCAN", "program": "dft", "energy_above_hull_meV_per_atom": 46}, "notes_on_the_results": {"notes": ["By their coarse meshes of k-points, the list's energies can be several meV off.", "The magnetic order is undecided, since the lowest states are too close to rank with confidence. The values are for one of them. Spins are opposed in all of the Fe–Fe pairs at 2.62 Å and in none at 3.71 Å. The spins form alternating (100) layers, 1.9 Å apart. DFT often gives a metal weak moments that the real one lacks, so this one's may not be real.", "This is the lowest state found from 15 collinear starts. The list's distances and energies, per Fe, are from rougher runs with fewer k-points, on the structure relaxed from parallel spins. With the two compared states relaxed and with the full k-points, this state lies 0.3 meV per Fe below the state without moments."]}}